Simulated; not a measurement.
{"formula": "CdSbAt", "space_group": "P2_1/m", "property": "refractive index and optical absorption", "method": {"name": "r²SCAN+rVV10 by independent particles, moved to HSE06's gap, without excitons, local fields, phonons or spin–orbit coupling", "program": "dft", "known_error": "In our tests on 54 crystals with direct gaps over 1.2 eV, it missed the refractive index measured below the gap by 3% on average, while Abbe numbers were about a quarter too high, and absorption near the edge was often only half the measured."}, "notes": ["Local fields would lower the index and the absorption most for light polarised perpendicular to its layers. In our tests on four layered semiconductors, that index less the one within the layers was 0.2 to 0.6 too high, so a large birefringence may be half the real one, and a small one many times too small or of the wrong sign. If p, d or f levels of Sb and At form a band edge, spin–orbit coupling mixes them, which can brighten a weak or forbidden transition, though not one that parity forbids, and can shrink the spread between polarisations.", "The onsets share the error of HSE06's gap. We have no test against measurement on compounds of Po or At, and in our tests on 56 of Tl, Pb or Bi, HSE06 without spin–orbit coupling missed the measured gap by 0.5 eV on average, and was usually too wide.", "Coordinates of k are in the reciprocal axes of the conventional cell.", "The remaining notes are on the crystal's structure and ground state.", "Nearly all the compounds of At from which the hull is built are copies of like elements' compounds, so a missing competing phase is likelier than usual.", "Spin–orbit coupling, left out unless a result names it, is strong in At. In our r²SCAN tests it raised four astatides' formation energies by 0.2 eV per At atom, lowered KAtF₄'s by as much, and narrowed the astatides' gaps by up to 0.9 eV.", "The ground state's two gaps alone don't show whether spin–orbit coupling has inverted the bands.", "With spin–orbit coupling a gap in r²SCAN+rVV10 is usually too narrow, unless the bands are inverted, so it needn't be nearer the real one than the gap without."], "caution": "Some of these results are doubtful; see the notes after them.", "values": {"refractive_index_at_long_wavelengths": 2.87, "electronic_permittivity": 8.24, "refractive_index_at_589_nm": 3.3, "refractive_index_at_589_nm_by_polarisation": {"perpendicular to the ab plane": 3.16, "along a": 3.3, "along b": 3.44}, "birefringence_at_long_wavelengths": 0.076, "birefringence_at_589_nm": 0.275, "abbe_number": null, "onset_of_direct_absorption_at_1_per_μm_eV": 1.1, "onset_above_band_gap_eV": 0.37, "onset_of_direct_absorption_at_10_per_μm_eV": 2.23, "direct_absorption_at_589_nm_per_μm": 8.4, "efficiency_of_an_ideal_solar_cell_0.5_μm_thick_by_direct_absorption_percent": 18.9}, "structure": {"cell": {"a": 4.885, "b": 4.328, "c": 11.493, "beta": 105.67}, "sites": [["Cd", "2e", 0.1828, 0.25, 0.2084], ["Sb", "2e", 0.592, 0.25, 0.0823], ["At", "2e", 0.8421, 0.25, 0.6247]], "relaxed_in": "r²SCAN+rVV10", "starting_structure": "a guess, made by putting other elements into another crystal's structure, with its cell estimated from like compounds, by learned potentials and a fit to DFT's volumes"}, "ground_state": {"method": "r²SCAN+rVV10", "program": "dft", "energy_above_hull_meV_per_atom": 38, "magnetic_order": "none"}, "notes_on_the_results": {"notes": ["Every transition is moved up by 0.32 eV, which makes the least direct gap 0.73 eV, as in HSE06. That is also its band gap.", "The transition across r²SCAN+rVV10's least direct gap, at the zone-boundary point k = (0, 0, 0.5), is weak: its Kane energy 2|p|²/m is 0.62 eV, as a mean over polarisations. The first transition at that point whose mean Kane energy is 1 eV or more lies 0.76 eV higher.", "Direct absorption that is under 1 per μm, but can still matter in a thick piece, begins at the least direct gap of 0.73 eV.", "Some polarisation reaches 1 per μm at 0.76 eV, and at 1.59 eV all of them do, a spread of 0.83 eV. The first polarisation lies nearly perpendicular to the bc plane and the last along b, 90° apart.", "Up to 8 eV, the mean ε₂, smoothed by 0.1 eV, has a peak of 12 at 4.4 eV.", "Light of 589 nm lies above the direct gap, so the index there is the real part of a complex one, which we haven't tested and which can change fast with the wavelength. The mean index rises by 0.2060 from 656 to 486 nm, for an Abbe number of 11.2, which doesn't count, since the crystal absorbs at or near those wavelengths.", "Sunlight (AM1.5G) offers 59.3 mA/cm² above the band gap of 0.73 eV, of which a film 500 nm thick on a mirror, with no reflection at its front, absorbs 46.5. With only the radiative loss of a perfect absorber with that gap, a film's efficiency would be 18.9%.", "Spin–orbit coupling, which is left out, narrows the least direct gap by 0.26 eV, and may move the onsets by as much. The absorption at 589 nm could then be much stronger. A solar cell's efficiency could be far from this one.", "Spin–orbit coupling may invert these bands, which would make this spectrum's edge false.", "The remaining notes are on the crystal's structure and ground state.", "In r²SCAN+rVV10, a gap as narrow as this crystal's is often half the real one, or less."]}, "run_times": {"this_property": ["HSE06 single point with band energies (6 atoms, 64 k-points, bands at 1 k-point): 23 s on 16 vCPUs (AMD EPYC).", "r²SCAN+rVV10 single point with independent-particle optics, 2 runs (6 atoms, 144 k-points): 52 s (1 k-point for the optics, 9 empty bands) and 19 min (40 empty bands, k·p interpolation between the k-points) on 4 vCPUs (Intel Xeon).", "Together these used 87 vCPU-minutes."]}}